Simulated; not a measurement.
{"formula": "KO2", "space_group": "Immm", "property": "magnetic ground state among collinear orders", "method": {"name": "r²SCAN", "program": "dft", "known_error": "On insulators without a U in our tests, it told rightly whether a magnet has a net moment or is an antiferromagnet in 124 of 135, missed measured ordered moments by 0.4 μB on average, and gave an order to 9 of 22 that really have none. Its competing phases and elements may have used one too. Put on one zero, their energies agreed within 0.13 meV per atom in nine of ten, but about one magnetic run in fifty ended in another state."}, "notes": ["The moments are spins alone, and a site's is that within a sphere whose radius is about 0.4 of its atom's shortest bond.", "Where the moments lie on non-metals, the gap in r²SCAN can be far narrower than a hybrid functional's."], "caution": "Some of these results are doubtful; see the notes after them.", "values": {"magnetic_order": "ferromagnetic", "kind_of_order_is_decided_in_this_method": false, "net_moment_μB_per_formula_unit": 1.0, "magnetisation_T": 0.23, "site_moments_μB": {"O": 0.32}, "list_of_orders_from_another_structure_or_filling": [{"order": "spins opposed in half of the O–O pairs at 3.37 Å and half at 3.86 Å", "energy_meV_per_magnetic_atom": -8.5}, {"order": "parallel spins", "energy_meV_per_magnetic_atom": 0}, {"order": "spins opposed in half of the O–O pairs at 3.37 Å and all at 3.86 Å", "energy_meV_per_magnetic_atom": 16.5}, {"order": "spins opposed in all of the O–O pairs at 3.37 Å and none at 3.86 Å", "energy_meV_per_magnetic_atom": 56}]}, "structure": {"cell": {"a": 3.688, "b": 4.07, "c": 6.714}, "sites": [["K", "2a", 0, 0, 0], ["O", "4i", 0, 0, 0.4007]], "relaxed_in": "r²SCAN", "starting_structure": "a measured one from the Crystallography Open Database"}, "ground_state": {"method": "r²SCAN", "program": "dft", "energy_above_hull_meV_per_atom": 0}, "notes_on_the_results": {"notes": ["By their coarse meshes of k-points, the list's energies can be several meV off.", "The runs in the list of orders had another structure, spin state or filling of the orbitals than the ground state, so their energies don't measure the coupling of its spins.", "Its volume ends 8% smaller than in the measured structure from which it began, which is beyond the usual error.", "The crystal's relaxation began in space group I4/mmm with 3 atoms in the primitive cell, and didn't keep that symmetry.", "The magnetic order is undecided, since the lowest states are too close to rank with confidence. One of them has opposed spins and no net moment, and the values are for another.", "This is the lowest state found from five collinear starts. The list's distances and energies, per O, are from rougher runs with fewer k-points, on the structure to which parallel spins first relaxed. With the two compared states relaxed and with the full k-points, the best other state lies 3.2 meV per O higher. The list leaves out the state without moments, which lies at +151.", "Parallel spins gain 23 meV per O by a distortion that changes the crystal's symmetry, to which an opposed order led, and the comparison allows for that."]}}